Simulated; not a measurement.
{"formula": "Sr2PbZrO6", "space_group": "P2_1/c", "property": "relaxed structure and formation energy", "method": {"name": "r²SCAN", "program": "dft", "known_error": "On oxides and halides in our tests, it missed measured formation enthalpies by 0.07 eV per atom and volumes by 1% on average. Its competing phases and elements may have used any of our builds. Put on one zero, their energies agreed within 0.13 meV per atom in nine of ten, but about one magnetic run in fifty ended in another state."}, "notes": ["A learned potential took the relaxation's first steps, and DFT finished it. No distortion of lower symmetry was looked for, except any that an order of spins or orbitals brings, so the crystal may be unstable against one.", "The values with spin–orbit coupling rest on a further run, with no atom moved. All the others leave it out. In our tests on four compounds of Pb, formation energies lay 0.12 eV per atom below measured enthalpies on average without the coupling, and 0.03 below with it.", "The hull is built from a list of measured and predicted phases of these elements, in the same method. Most of those were relaxed by a learned potential and then loosely by DFT, which in a few left the potential's cell as it was.", "In our tests the cohesive energies of 22 transition metals missed by 0.4 eV per atom on average, and a compound carries its elements' errors in proportion.", "Without spin–orbit coupling, which lowers free atoms of Tl, Pb, Bi and Po, the cohesive energy is too high.", "A label such as O1 counts that element's sites, in the structure's order.", "The formation energy is relative to fcc Sr (ferromagnetic in r²SCAN, unlike the real metal; the moments lower that metal by about 8 meV per Sr atom), fcc Pb, ω-Zr (lower in r²SCAN than its usual form) and O₂ molecules.", "Our list of phases has no other structure of this formula, so none was compared.", "The gap in r²SCAN is typically 20 to 30% too narrow, by our tests."], "structure": {"cell": {"a": 5.828, "b": 5.91, "c": 10.123, "beta": 125.13}, "sites": [["Sr", "4e", 0.2405, 0.0388, 0.7495], ["Pb", "2a", 0, 0, 0], ["Zr", "2d", 0.5, 0, 0.5], ["O", "4e", 0.1707, 0.2051, 0.4572], ["O", "4e", 0.2508, 0.7147, 0.4549], ["O", "4e", 0.3379, 0.025, 0.2547]], "relaxed_in": "r²SCAN", "before_relaxation": {"source": "a calculated one from the Alexandria database", "space_group": "P2_1/c", "cell": {"a": 5.887, "b": 5.987, "c": 10.238, "beta": 125.09}, "sites": [["Sr", "4e", 0.2395, 0.041, 0.7492], ["Pb", "2a", 0, 0, 0], ["Zr", "2d", 0.5, 0, 0.5], ["O", "4e", 0.1674, 0.2034, 0.4554], ["O", "4e", 0.2502, 0.7139, 0.4523], ["O", "4e", 0.3422, 0.0282, 0.2551]]}}, "values": {"formation_energy_eV_per_atom": -2.762, "energy_above_hull_meV_per_atom": 0, "cohesive_energy_eV_per_atom": 5.68, "band_gap_eV": 2.83, "gap_is_direct": false, "least_direct_gap_eV": 3.04, "density_g_per_cm3": 6.63, "volume_Å3_per_atom": 14.26, "magnetic_order": "none", "formation_energy_with_spin_orbit_eV_per_atom": -2.737, "band_gap_with_spin_orbit_eV": 2.84, "least_direct_gap_with_spin_orbit_eV": 3.06, "dimensions_of_bonding": 3, "is_polar": false, "nearest_neighbours_Å": {"Zr–O": 2.09, "Pb–O": 2.17, "Sr–O": 2.51}, "neighbours": {"Sr": "8 O at 2.51 to 2.94 Å [2 more O at 3.37 to 3.38 Å]", "Pb": "6 O at 2.17 Å [PbO₆ octahedron]", "Zr": "6 O (4 at 2.09 and 2 at 2.10 Å) [ZrO₆ octahedron]", "O1": "1 Zr at 2.09 Å, 1 Pb at 2.17 Å (Zr–O–Pb 153°) and 3 Sr (1 at 2.54, 1 at 2.80 and 1 at 2.91 Å)", "O2": "1 Zr at 2.10 Å, 1 Pb at 2.17 Å (Zr–O–Pb 153°) and 3 Sr (1 at 2.54, 1 at 2.79 and 1 at 2.94 Å)", "O3": "1 Zr at 2.09 Å, 1 Pb at 2.17 Å (Zr–O–Pb 152°) and 2 Sr at 2.51 and 2.63 Å"}, "shortest_distances_of_other_pairs_Å": {"Sr–Pb": 3.42, "Sr–Zr": 3.43}, "lowest_mixture_of_other_formulas": [{"formula": "SrPbO3", "space_group": "Pnma", "share_of_atoms": 0.5, "formation_energy_eV_per_atom": -1.933, "structure_is_from": "the Materials Project"}, {"formula": "SrZrO3", "space_group": "Pnma", "share_of_atoms": 0.5, "formation_energy_eV_per_atom": -3.592, "structure_is_from": "the Materials Project"}], "energy_above_that_mixture_meV_per_atom": 0}, "notes_on_the_results": {"notes": ["Through its 8 O, Sr shares faces with 1 Pb and 1 Zr, edges with 4 Sr, 2 Pb and 2 Zr, and corners with 6 Sr, 1 Pb and 1 Zr. Through its 6 O, Pb shares faces with 2 Sr, edges with 4 Sr, and corners with 2 Sr and 6 Zr. Through its 6 O, Zr shares faces with 2 Sr, edges with 4 Sr, and corners with 2 Sr and 6 Pb.", "The relaxed crystal is itself among the listed phases, one from Alexandria.", "No moments survive from a start with parallel spins.", "The band gap is indirect, from the zone-boundary point k = (0.5, 0, 0) to Γ. The least direct gap lies at Γ. Here k is in the reciprocal axes of the conventional cell."]}, "run_times": {"relaxation_and_ground_state": ["r²SCAN single point, 2 runs (20 atoms): 10 s (24 k-points) and 16 s (36 k-points, spin-polarised) on 4 vCPUs.", "r²SCAN single point (20 atoms, 150 k-points): 13 s on 16 vCPUs (Intel Xeon).", "r²SCAN relaxation (20 atoms, 36 k-points, 4 steps): 8 s on 16 vCPUs (AMD EPYC).", "r²SCAN single point with band energies, 2 runs (20 atoms, 36 k-points): 13 s (bands at 56 k-points) and 17 s (bands at 97 k-points) on 16 vCPUs (Intel Xeon).", "r²SCAN+SOC single point with band energies (20 atoms, 24 k-points, bands at 12 k-points): 13 s on 16 vCPUs (Intel Xeon).", "Together these used 19 vCPU-minutes."]}}